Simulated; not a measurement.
{"formula": "Rb3Sr2PaS6", "space_group": "C2/m", "property": "relaxed structure and formation energy", "method": {"name": "r²SCAN+rVV10", "program": "dft", "known_error": "On compounds of Pa to Cm in our tests, with or without rVV10, it missed over 50 measured formation enthalpies by 0.07 to 0.08 eV per atom and 147 volumes by 2.2% on average. Its competing phases and elements may have used any of our builds. Put on one zero, their energies agreed within 0.13 meV per atom in nine of ten, but about one magnetic run in fifty ended in another state."}, "notes": ["A learned potential took the relaxation's first steps, and DFT finished it. No distortion of lower symmetry was looked for, except any that an order of spins or orbitals brings, so the crystal may be unstable against one.", "The values with spin–orbit coupling rest on a further run, with no atom moved. All the others leave it out. With Pa to Cm we haven't tested the coupling's effect on the formation energy against measurement, and it can differ much between functionals and between programs.", "The hull is built from a list of measured and predicted phases of these elements, in the same method. Most of those were relaxed by a learned potential and then loosely by DFT, which in a few left the potential's cell as it was.", "In our tests the cohesive energies of Th to Cm missed by up to 1 eV per atom.", "A label such as Rb1 counts that element's sites, in the structure's order.", "Our list of phases has no other structure of this formula, so none was compared.", "Few compounds of Pa have been made, so a missing competing phase is likelier than usual.", "Protactinium has no stable isotope, so this crystal is radioactive.", "The gap in r²SCAN+rVV10 is typically 20 to 30% too narrow, by our tests.", "With spin–orbit coupling a gap in r²SCAN+rVV10 is usually too narrow, so it needn't be nearer the real one than the gap without."], "structure": {"cell": {"a": 7.363, "b": 12.728, "c": 7.955, "beta": 107.95}, "sites": [["Rb", "2a", 0, 0, 0], ["Rb", "4g", 0, 0.3261, 0], ["Sr", "4h", 0, 0.166, 0.5], ["Pa", "2d", 0, 0.5, 0.5], ["S", "4i", 0.2674, 0, 0.7009], ["S", "8j", 0.2169, 0.3493, 0.6988]], "relaxed_in": "r²SCAN+rVV10", "before_relaxation": {"source": "a calculated one from the Alexandria database", "space_group": "C2/m", "cell": {"a": 7.443, "b": 12.88, "c": 8.052, "beta": 108.02}, "sites": [["Rb", "2a", 0, 0, 0], ["Rb", "4g", 0, 0.3285, 0], ["Sr", "4h", 0, 0.1663, 0.5], ["Pa", "2d", 0, 0.5, 0.5], ["S", "4i", 0.2673, 0, 0.6969], ["S", "8j", 0.2156, 0.35, 0.6966]]}}, "values": {"formation_energy_eV_per_atom": -2.008, "energy_above_hull_meV_per_atom": 0, "cohesive_energy_eV_per_atom": 4.65, "band_gap_eV": 2.38, "gap_is_direct": true, "least_direct_gap_eV": 2.38, "density_g_per_cm3": 4.0, "volume_Å3_per_atom": 29.55, "magnetic_order": "none", "formation_energy_with_spin_orbit_eV_per_atom": -2.014, "band_gap_with_spin_orbit_eV": 2.26, "least_direct_gap_with_spin_orbit_eV": 2.26, "dimensions_of_bonding": 3, "is_polar": false, "nearest_neighbours_Å": {"Pa–S": 2.68, "Sr–S": 2.99, "Rb–S": 3.27}, "neighbours": {"Rb1": "6 S (4 at 3.27 and 2 at 3.52 Å) [RbS₆ octahedron, angles 72 to 108°]", "Rb2": "6 S (2 at 3.28, 2 at 3.31 and 2 at 3.46 Å) [RbS₆ octahedron, angles 71 to 104°]", "Sr": "6 S at 2.99 Å [SrS₆ octahedron, angles 77 to 97°]", "Pa": "6 S at 2.68 Å [PaS₆ octahedron]", "S1": "1 Pa at 2.68 Å, 2 Sr at 2.99 Å and 3 Rb (2 at 3.31 and 1 at 3.52 Å)", "S2": "1 Pa at 2.68 Å, 2 Sr at 2.99 Å and 3 Rb (1 at 3.27, 1 at 3.28 and 1 at 3.46 Å)"}, "lowest_mixture_of_other_formulas": [{"formula": "Rb3PaS4", "space_group": "P2/c", "share_of_atoms": 0.667, "formation_energy_eV_per_atom": -1.719, "structure_is_by_analogy": true}, {"formula": "SrS", "space_group": "Fm-3m", "share_of_atoms": 0.333, "formation_energy_eV_per_atom": -2.489, "structure_is_from": "the Materials Project"}], "energy_above_that_mixture_meV_per_atom": -32}, "notes_on_the_results": {"notes": ["Through its 6 S, Sr shares edges with 3 Sr and 3 Pa. Through its 6 S, Pa shares edges with 6 Sr. That count leaves out Rb.", "The formation energy is relative to bcc Rb, fcc Sr (ferromagnetic in r²SCAN+rVV10, unlike the real metal; the moments lower that metal by about 8 meV per Sr atom), tetragonal Pa and orthorhombic S₈.", "No moments survive from a start with parallel spins.", "The band gap is direct, at the zone-boundary point k = (0, 1, 0.5). Here k is in the reciprocal axes of the conventional cell."]}, "run_times": {"relaxation_and_ground_state": ["The learned potential PET-MAD, first guess at the structure, which DFT may not use (12 atoms): 11 s on 4 vCPUs (AMD EPYC).", "r²SCAN+rVV10 single point, 2 runs (12 atoms, 3×3×3 k-mesh): 9 s and 18 s (spin-polarised) on 4 vCPUs (AMD EPYC).", "r²SCAN+rVV10 single point (12 atoms, 5×5×5 k-mesh): 9 s on 16 vCPUs (AMD EPYC).", "r²SCAN+rVV10 relaxation (12 atoms, 3×3×3 k-mesh, 5 steps): 7 s on 16 vCPUs (AMD EPYC).", "r²SCAN+rVV10 single point with band energies, 2 runs (12 atoms, 3×3×3 k-mesh): 6 s (bands at 36 k-points) and 12 s (bands at 70 k-points) on 16 vCPUs (AMD EPYC).", "r²SCAN+rVV10+SOC single point with band energies, 2 runs (12 atoms, 3×3×3 k-mesh): 10 s (with a search for the band edges over many further k-points) and 12 s (bands at 10 k-points) on 16 vCPUs (AMD EPYC).", "Together these used 17 vCPU-minutes."]}}